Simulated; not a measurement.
{"formula": "NaSbH2Cl8", "space_group": "C2/m", "property": "Bader charges", "method": {"name": "r²SCAN+rVV10, with Bader's analysis of the density", "program": "our DFT code", "known_error": "In our tests on over 100 crystals, our DFT code's and VASP's mean charges of an element differed by 0.01 e in the median, and by about 0.3 e at most, in perchlorates, where our DFT code's match a calculation with all the electrons."}, "notes": ["Sites are numbered by element in the order of the structure's list, and are given only where an element's atoms differ by 0.05 e or more.", "A Bader charge is not an oxidation state: in a salt it's usually smaller, and in an alloy it also counts how the atoms share the space.", "Our own script averages the atoms' charges, and gives any maximum of the density on a bond between two like atoms of a non-metal or metalloid to those atoms.", "The values leave out spin–orbit coupling.", "The remaining notes are on the crystal's structure and ground state.", "The gap of a halide in r²SCAN+rVV10 is typically 25 to 35% too narrow, by our tests."], "structure": {"cell": {"a": 9.911, "b": 7.491, "c": 7.718, "beta": 91.93}, "sites": [["Na", "2a", 0, 0, 0], ["Sb", "2c", 0, 0, 0.5], ["H", "4i", 0.2806, 0, 0.8133], ["Cl", "4i", 0.2396, 0, 0.5081], ["Cl", "4i", 0.2872, 0, 0.9818], ["Cl", "8j", 0.0019, 0.2278, 0.7193]], "relaxed_in": "r²SCAN+rVV10", "starting_structure": "a calculated one from the Alexandria database"}, "values": {"mean_charges_e": {"Na": 0.89, "Sb": 2.36, "H": 0.36, "Cl": -0.5}, "charges_of_unlike_sites_e": {"Cl1": -0.5, "Cl2": -0.38, "Cl3": -0.55}, "mean_basin_volumes_Å3": {"Na": 9.3, "Sb": 12.2, "H": 3.9, "Cl": 32.0}}, "ground_state": {"method": "r²SCAN+rVV10", "program": "our DFT code", "energy_above_hull_meV_per_atom": 5, "magnetic_order": "none"}, "notes_on_the_results": {"notes": ["The remaining notes are on the crystal's structure and ground state.", "The crystal's relaxation began in space group P-1 with 12 atoms in the primitive cell, and ended within 0.03 Å of the higher symmetry of space group C2/m."]}, "run_times": {"this_property": ["Our DFT code, r²SCAN+rVV10 single point with Bader charges (12 atoms, 144 k-points): 8 s on 16 vCPUs (AMD EPYC)."]}}